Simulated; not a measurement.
{"formula": "C12H12N2OS", "space_group": "P2_1", "property": "spin–orbit splittings at the band edges", "method": {"name": "r²SCAN with spin–orbit coupling", "program": "dft", "known_error": "In our tests on 11 semiconductors with no atom heavier than tellurium, r²SCAN's split-off energies were typically 5% under the measured ones (in Carrier and Wei, arXiv:cond-mat/0403409), while its gaps are usually too narrow, and its spin splittings have had only one test against measurement (Sakano et al., arXiv:1205.3005)."}, "notes": ["The bands, and so the gap, were made self-consistent with spin–orbit coupling, with no atom moved.", "Coordinates of k are in the reciprocal axes of the conventional cell.", "The remaining notes are on the crystal's structure and ground state.", "In a crystal of molecules, the gap in r²SCAN+rVV10 was typically 35 to 45% narrower than by G₀W₀ in our tests."], "values": {"r²SCAN_gap_without_the_coupling_eV": 3.32, "r²SCAN_gap_with_the_coupling_eV": 3.32, "valence_top_at": "zone-boundary point k = (0, 0, 0.5)", "conduction_bottom_at": "zone-boundary point k = (0, 0, 0.5)", "valence_spin_splitting_meV": 0, "valence_spin_splitting_coefficient_α_eV_Å": "under 0.05", "conduction_spin_splitting_meV": 0, "conduction_spin_splitting_coefficient_α_eV_Å": "under 0.05"}, "structure": {"cell": {"a": 5.162, "b": 9.988, "c": 10.626, "beta": 103.08}, "sites": [["C", "2a", 0.0509, 0, 0.2914], ["C", "2a", 0.0313, 0.4252, 0.4862], ["C", "2a", 0.0665, 0.6024, 0.7879], ["C", "2a", 0.0681, 0.5019, 0.5992], ["C", "2a", 0.1198, 0.2233, 0.796], ["C", "2a", 0.1308, 0.7869, 0.1766], ["C", "2a", 0.1849, 0.453, 0.398], ["C", "2a", 0.2518, 0.9016, 0.2673], ["C", "2a", 0.2413, 0.3516, 0.9773], ["C", "2a", 0.2579, 0.607, 0.6188], ["C", "2a", 0.3758, 0.5558, 0.4209], ["C", "2a", 0.4147, 0.6345, 0.5311], ["H", "2a", 0.0334, 0.6354, 0.8798], ["H", "2a", 0.1141, 0.8453, 0.5317], ["H", "2a", 0.137, 0.8852, 0.9938], ["H", "2a", 0.1321, 0.1162, 0.8166], ["H", "2a", 0.1478, 0.243, 0.6991], ["H", "2a", 0.1597, 0.3947, 0.3099], ["H", "2a", 0.2796, 0.7108, 0.1729], ["H", "2a", 0.3589, 0.8581, 0.3588], ["H", "2a", 0.3642, 0.745, 0.776], ["H", "2a", 0.4011, 0.9502, 0.2246], ["H", "2a", 0.436, 0.2128, 0.4508], ["H", "2a", 0.4977, 0.5723, 0.3516], ["O", "2a", 0.3381, 0.2881, 0.8876], ["N", "2a", 0.0214, 0.8384, 0.0463], ["N", "2a", 0.2521, 0.6662, 0.7346], ["S", "2a", 0.4427, 0.4341, 0.0979]], "relaxed_in": "r²SCAN+rVV10", "starting_structure": "a measured one from the Crystallography Open Database"}, "ground_state": {"method": "r²SCAN+rVV10", "program": "dft", "energy_above_hull_meV_per_atom": 183, "magnetic_order": "none"}, "notes_on_the_results": {"notes": ["Without the coupling, neither edge is a threefold level that lies clear of the other bands, so no split-off energy is given.", "Spins at the valence edge: the band's two branches lie within 1 meV of each other. Near the zone-boundary point k = (0, 0, 0.5) they have no splitting that is linear in k, or one with a coefficient under 0.05 eV Å.", "Spins at the conduction edge: the band's two branches lie within 1 meV of each other. Near the zone-boundary point k = (0, 0, 0.5) they have no splitting that is linear in k, or one with a coefficient under 0.05 eV Å."]}, "run_times": {"this_property": ["r²SCAN single point, 2 runs (56 atoms): 7 s (20 k-points) and 21 s (72 k-points) on 16 vCPUs (AMD EPYC).", "r²SCAN single point with band energies, 3 runs (56 atoms, 20 k-points): from 16 s (bands at 17 k-points) to 23 s (bands at 59 k-points) on 16 vCPUs (AMD EPYC), summing to 55 s.", "r²SCAN+SOC single point with band energies (56 atoms, 20 k-points, with a search for the band edges over many further k-points): 1.9 min on 16 vCPUs (AMD EPYC).", "Together these used 53 vCPU-minutes."]}}